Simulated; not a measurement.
{"formula": "Zn2SnO4", "space_group": "P4_122", "property": "a dopant's or impurity's charge states, levels and formation energy", "of": {"defect": "La on Zn's site", "site": ["Zn", "4c", 0.2538, 0.2538, 0.375]}, "series": ["Guests on Zn's site in Zn2SnO4 (P4_122)", "La on Zn's site in different crystals"], "results": {"r²SCAN": {"method": {"name": "r²SCAN supercell at one k-point, searched from several starting structures in PBEsol, corrected for its size, and set against HSE06's band edges, with the energies of the states that are stable or nearly so from a larger supercell of 280 atoms", "program": "VASP 6.6.1 for the supercells and the alignment of the band edges, and our DFT code for the host's permittivities, gap in HSE06 and competing phases, with our own scripts for the search, the relaxations and the size correction", "known_error": "As it's run here, 16 levels of single donors were 0.12 eV from measured ones on average, or 39% of their mean depth. It gave no value for 4 more, which may be the harder ones. The tests of the method as it's run here weren't blind: the calculation, and our rules for which values count, were refined after results on those cases had been seen, though nothing was fitted to them. With earlier builds and no larger supercell, a blind test missed our pass mark on 20 donors, whose depths were 0.15 eV from measured ones on average (75% of the mean depth). Formation energies were checked only for 8 interstitial 3d metals in Si, and were 0.43 eV (16%) from measured ones on average, and mostly too low.", "formation_energies": "They are VASP's, all shifted by under 0.01 eV, which is our DFT code's difference from it on single points at a charge of +1, each with its own elements. That is because VASP's PAW files here are lighter."}, "values": {"host_band_gap_in_HSE06_eV": 3.27, "stable_charges": [1, 0], "further_charges_may_be_stable": true, "transition_levels": [{"charges": "+1/0", "rests_on": "a hydrogen-like model with r²SCAN's band mass", "above_valence_band_eV": 3.24, "below_conduction_band_eV": 0.03, "kind": "shallow donor"}], "formation_energy_with_fermi_level_at_valence_band_top_eV": {"+1": -1.43, "0": 1.81}, "formation_energy_with_fermi_level_in_mid_gap_eV": 0.2, "growth_for_these_energies": {"favours_the_defect": "most", "chemical_potentials_from_elements_at_0_K_eV": {"La": -5.63, "Zn": -0.48}, "in_equilibrium_with": ["the phases into which the crystal would decompose, in its place", "elemental Sn", "solid ZnO from the Materials Project", "solid SnO₂ from the Materials Project", "solid La₂Sn₂O₇ from the Materials Project"]}}, "bader_charges": {"method": "Bader's partition of r²SCAN's density in our DFT code, on VASP's structures and spins, in units of e. They are usually much smaller than formal charges.", "by_the_cell's_charge": {"+1": {"guest": 2.16, "atom_that_it_replaces": 1.35, "nearest_neighbours": [{"element": "O", "count": 4, "mean_charge": -1.33, "in_the_perfect_crystal": -1.31}]}}}, "second_code": {"method": "Our DFT code repeated the stable states in r²SCAN as single points on VASP's structures and spins, with its own PAW files and its own energies of the elements. It then searched each for a lower electronic state, with the spin free and the atoms held. The structures, the band edges, any change in a larger supercell and any hydrogen-like estimate are taken from the first calculation, so those aren't checked.", "formation_energy_from_the_elements_in_mid_gap": {"VASP_eV": -4.95, "dft_eV": -4.95, "difference_as_percent": 0.0}, "search_by_charge": {"+1": "It found no state more than 0.05 eV lower."}}}, "HSE06": {"method": {"name": "HSE06 supercell at one k-point, with the atoms relaxed from where r²SCAN left them after a search in PBEsol, and corrected for its size, with r²SCAN's changes of energy in a larger supercell of 280 atoms", "program": "Our DFT code, after the semilocal runs in VASP 6.6.1, with our own scripts for the search, the relaxations and the size correction", "known_error": "As it's run here, 19 levels of single donors were 0.10 eV from measured ones on average, or 32% of their mean depth. It gave no value for 1 more, which may be the harder ones. The tests of the method as it's run here weren't blind: the calculation, and our rules for which values count, were refined after results on those cases had been seen, though nothing was fitted to them. With an earlier build of VASP, no larger supercell and the atoms held, a blind test missed our pass mark on 20 donors, whose depths were 0.13 eV from measured ones on average (59% of the mean depth)."}, "values": {"host_band_gap_eV": 3.31, "stable_charges": [1, 0], "further_charges_may_be_stable": true, "transition_levels": [{"charges": "+1/0", "rests_on": "a hydrogen-like model with r²SCAN's band mass", "above_valence_band_eV": 3.28, "below_conduction_band_eV": 0.03, "kind": "shallow donor"}]}}, "DD-RSH-CAM": {"method": {"name": "DD-RSH-CAM supercell at one k-point, with the atoms relaxed from where r²SCAN left them after a search in PBEsol, and corrected for its size, with r²SCAN's changes of energy in a larger supercell of 280 atoms", "program": "Our DFT code, after the semilocal runs in VASP 6.6.1, with our own scripts for the search, the relaxations and the size correction", "known_error": "As it's run here, 20 levels of single donors were 0.15 eV from measured ones on average, or 50% of their mean depth, and mostly too deep. The tests of the method as it's run here weren't blind: the calculation, and our rules for which values count, were refined after results on those cases had been seen, though nothing was fitted to them. With an earlier build of VASP, no larger supercell and the atoms held, a blind test missed our pass mark on 17 donors, whose depths were 0.19 eV from measured ones on average (79% of the mean depth)."}, "values": {"host_band_gap_eV": 4.78, "stable_charges": [1, 0], "further_charges_may_be_stable": true, "transition_levels": [{"charges": "+1/0", "rests_on": "a hydrogen-like model with r²SCAN's band mass", "above_valence_band_eV": 4.75, "below_conduction_band_eV": 0.03, "kind": "shallow donor"}]}}}, "agreement": "The functionals r²SCAN, HSE06 and DD-RSH-CAM agree that this defect can turn positive (a donor level), and that it is stable at a charge of +1 and 0. A level counts here however deep it is, and needn't dope the crystal. Further charges may be stable in each. The one level that can be compared is (+1/0): r²SCAN, HSE06 and DD-RSH-CAM make it shallow by the same hydrogen-like model, and differ by under 1% of the gap. These results aren't independent: the hybrids start from r²SCAN's structures and spins, or from each other's, and try no other charge, and r²SCAN takes HSE06's band edges.", "formation_energy_from_the_elements_in_mid_gap": {"about": "The guest comes from its element at 0 K, and any atom that it replaces returns to its own, so no compound limits their chemical potentials. The Fermi level is in the middle of HSE06's gap, and each method has its own lowest charge there. The elements have r²SCAN's structures and magnetic orders in each method, but for weak moments and moves worth under 0.05 eV, and any change that r²SCAN found in a larger supercell is added in each. Unless it's noted otherwise, the r²SCAN and rev-vdW-DF2 values are VASP's, shifted by our DFT code's difference from it on single points in r²SCAN. The HSE06 value comes from the same code and supercells as its levels, with no dispersion forces. The rev-vdW-DF2 value comes from single points in VASP on r²SCAN's structures and spins, at each charge within 0.5 eV of the lowest in r²SCAN. HSE06's and rev-vdW-DF2's formation energies haven't been checked against measurements. HSE06's value rests on elemental La, and a hybrid is poorly suited to a metal with partly filled d bands.", "r²SCAN": {"program": "VASP, shifted towards our DFT code", "charge": 1, "energy_eV": -4.95}, "HSE06": {"program": "our DFT code", "charge": 1, "energy_eV": -4.84, "by_charge_with_fermi_level_at_valence_band_top_eV": {"+1": -6.5}}, "rev-vdW-DF2": {"program": "VASP, shifted towards our DFT code", "charge": 1, "energy_eV": -4.57}, "agreement": {"on_the_sign": "they agree", "spread_eV": 0.38, "spread_as_percent_of_the_mean_size": 8}}, "explaining_quantities": {"about": "These are for the first supercell, and the charges that came out stable, except those whose energy is only an estimate. Each functional relaxes from the last one's structure, and stops once it's predicted to gain under 8 meV more (16 in r²SCAN, after its first step), so distances may be a few hundredths of an Å off its own minimum, or still the last one's. One k-point can split bonds that should be equal, by as much as 6% for a soft centre in a narrow gap, and so a splitting of that size doesn't show a real distortion. A guest's move off its site may be false too. Orbitals are Kohn–Sham ones at the supercell's one k-point, which misses the band edges, and count from that functional's own valence-band top with no correction for the cell's charge, so they aren't transition levels. The nearest atoms needn't all be bonded.", "host_band_edges_on_r²SCAN's_structure_with_the_mean_potentials_aligned": {"r²SCAN": {"valence_band_top_eV": 0.0, "conduction_band_bottom_eV": 2.01}, "HSE06": {"valence_band_top_eV": -0.96, "conduction_band_bottom_eV": 2.31}}, "host_static_permittivity_in_r²SCAN_principal_values": [10.9, 10.9, 10.9], "r²SCAN": {"moments_and_shares": "within VASP's atomic spheres", "nearest_atoms_of_the_replaced_atom_Å": {"O": [1.97, 1.97, 2.01, 2.02]}, "by_charge": {"+1": {"nearest_atoms_Å": {"O": [2.21, 2.21, 2.25, 2.27]}, "guest_off_its_site_Å": 0.05, "largest_move_of_a_host_atom_Å": 0.27, "the_cell's_moment_μB": 0, "highest_filled_orbital": {"eV": -0.06, "percent_on_the_guest": 0}, "lowest_empty_orbital": {"eV": 2.75, "percent_on_the_guest": 1}}}}, "HSE06": {"moments_and_shares": "Hirshfeld's and Voronoi's, in our DFT code", "nearest_atoms_of_the_replaced_atom_Å": {"O": [1.98, 1.98, 2.02, 2.02]}, "by_charge": {"+1": {"nearest_atoms_Å": {"O": [2.2, 2.2, 2.25, 2.25]}, "guest_off_its_site_Å": 0.05, "largest_move_of_a_host_atom_Å": 0.25, "the_cell's_moment_μB": 0, "highest_filled_orbital": {"eV": -0.05, "percent_on_the_guest": 0}, "lowest_empty_orbital": {"eV": 4.06, "percent_on_the_guest": 1}}}}, "DD-RSH-CAM": {"moments_and_shares": "Hirshfeld's and Voronoi's, in our DFT code", "nearest_atoms_of_the_replaced_atom_Å": {"O": [1.99, 1.99, 2.03, 2.03]}, "by_charge": {"+1": {"nearest_atoms_Å": {"O": [2.2, 2.2, 2.25, 2.25]}, "guest_off_its_site_Å": 0.05, "largest_move_of_a_host_atom_Å": 0.24, "the_cell's_moment_μB": 0, "highest_filled_orbital": {"eV": -0.04, "percent_on_the_guest": 0}, "lowest_empty_orbital": {"eV": 5.54, "percent_on_the_guest": 1}}}}}, "structure": {"host": {"relaxed_in": "r²SCAN", "relaxed_by": "our DFT code", "cell": {"a": 6.133, "c": 8.615}, "sites": [["Zn", "4a", 0, 0.225, 0], ["Zn", "4c", 0.2538, 0.2538, 0.375], ["Sn", "4b", 0.5, 0.2339, 0], ["O", "8d", 0.0103, 0.2554, 0.7561], ["O", "8d", 0.2574, 0.4776, 0.9901]], "starting_structure": "a calculated one from the Alexandria database"}, "defect_in_r²SCAN": {"supercell_vectors_Å": [[6.133, 6.133, -8.615], [6.133, -6.133, -8.615], [-6.133, 6.133, -8.615]], "the_16_nearest_atoms_from_the_guest_by_charge_Å": {"+1": [["O", 0.03, -1.8, 1.28], ["O", -1.8, 0.02, -1.29], ["O", 0.02, 1.85, 1.28], ["O", 1.86, 0.01, -1.29], ["O", -1.59, 2.98, -1.04], ["O", 2.98, 1.65, 0.96], ["O", 2.99, -1.59, 1.03], ["O", 1.65, 2.98, -0.98], ["O", -1.44, 0.06, 3.25], ["O", 0.07, -1.44, -3.24], ["Zn", -1.57, -3.01, 1.12], ["Zn", -3.02, -1.57, -1.12], ["O", 0.08, 1.38, -3.31], ["O", 1.39, 0.08, 3.31], ["O", -1.58, -3.08, -1.02], ["O", -3.08, -1.59, 1.01]]}}}, "notes": {"on all the methods": ["Charges from +1 to −1 were calculated, in a supercell of 112 atoms whose images lie 12.2 Å apart. There, at one mean-value k-point, away from Γ, VASP relaxed 26 defect structures with PBEsol, and then, with r²SCAN, the best at each charge that the defect held. A relaxation stops, often at its first step in the second functional, once it is predicted to gain under 4 meV more in the first or 8 meV in the second (16 after its first step), and that gain is counted. One that runs out of steps may have up to 50 meV left. The size correction (after Kumagai and Oba) uses a static permittivity of 10.9. Of the structures in PBEsol, 4 began from random distortions on the reported site, at a charge of +1. Where PBEsol left other forms near the best there, the lowest few were relaxed in r²SCAN too. That stage found no clearly lower state that is counted. Each of two sites of Zn had its own search through the charges. The numbers here are for the site Zn2, on which the defect costs least in r²SCAN, to within 0.05 eV, at a charge of +1.", "The levels on the other site are only for information, and are from r²SCAN's energies in the first supercell, counted from HSE06's valence-band top. On Zn1 it costs 1.10 eV more in mid-gap, and has (+1/0) shallow, about 0.028 eV from the conduction-band bottom by a hydrogen-like model.", "Only the nearest neighbours are listed, so longer bonds may be left out.", "An element's sites are numbered in the order in which the structure lists them.", "Every value leaves out spin–orbit coupling, which in r²SCAN hardly changes the host's gap.", "The host was relaxed with its symmetry kept. On a coarser k-mesh that both codes took, VASP's gap with the supercell's PAW files differs from our DFT code's in HSE06 by −0.052 eV (−1.6%), and in DD-RSH-CAM by −0.070 eV (−1.5%). The conduction-band bottom is set by our DFT code's gap, so depths below it from VASP's cells would change by as much against VASP's own.", "DD-RSH-CAM's share of exact exchange comes from the electronic permittivity in r²SCAN, and wasn't made self-consistent. Fitted to the screening in the random-phase approximation on r²SCAN's bands, its inverse range is 1.46 Å⁻¹.", "The search can still miss a lower structure. In 91 settled defects of a random sample, twelve further random starting structures at each charge that they held lowered the least energy at some Fermi level by over 0.1 eV in 11, in r²SCAN's first supercell. The median of those falls was 0.4 eV (17% of the gap), and the largest 1.9 eV. Counting unstable charges too, 27 of 424 states fell by over 0.1 eV. This record's values include no such further random structures.", "To scale any error here, 0.1 eV is 3.1% of this crystal's gap in HSE06. The tests and other runs of ours that the methods' notes cite mostly used earlier builds of the programs."], "on r²SCAN": ["Aligned by the mean electrostatic potential, HSE06's valence-band top lies 0.96 eV below r²SCAN's, and its conduction-band bottom 0.30 eV above r²SCAN's, whose gap is 2.01 eV with the supercell's settings. Unless it is said below, a deep level stays put while those edges move, so its depth changes by that edge's shift.", "With r²SCAN, VASP also relaxed the states that are stable or nearly so in a larger supercell, of 280 atoms whose images lie 16.2 Å apart, and corrected them likewise. That changed their energies by −0.10 eV at +1. The results include those changes, while the structures are the first cell's. Any other charge takes the change of the nearest one that was repeated. Counting from the valence-band top, the first cell alone gave (+1/0) shallow, about 0.028 eV from the conduction-band bottom by a hydrogen-like model.", "The level (+1/0) is shallow: no deeper state of its electron was found by a search that began in PBEsol, and a hydrogen-like model with a calculated band mass of 0.25 free-electron masses binds it by roughly 0.028 eV.", "At a charge of +1, it has 4 O at 2.21 to 2.27 Å, where Zn had 4 O at 1.97 to 2.02 Å.", "These energies put the crystal 7 meV per atom above its competing phases of other formulas, which is within the functional's error, so it is taken as level with them, which narrows the chemical potentials' range or fixes them.", "Where La has a partly filled d or f shell, its levels are less sure, since r²SCAN misplaces such a shell. At a charge of −1 the extra electrons spread widely from each of the search's usual starting structures that settled in PBEsol, whose conduction band lies too low. So three distorted starting structures were relaxed again at a k-point where that band lies 0.85 eV higher. None gave a settled structure with those electrons localised in the gap. A DX centre isn't ruled out.", "O₂ is taken as no richer than at 1000 K and 1 bar, and all else is at 0 K. With the Fermi level less than 1.43 eV above the valence-band top its energy is below zero, so it would form until it had pushed the Fermi level back.", "The supercell's shape and volume were held, and the strain around this La reaches its images, so the formation energies may be too high or too low.", "HSE06 often makes so wide a gap too narrow, by a few tenths of an eV or, in the widest, by over 2 eV, so levels may lie further from one edge or both than is given, and one just inside the true gap may be missed. The edges' error also passes into the formation energies of charged states, and of those with a shallow or localised carrier.", "The chemical potentials rest on energies at 0 K in r²SCAN, by our DFT code, of the elements, the host and any competing phases, each relaxed within its symmetry and searched for lower magnetic states in small cells. Those phases were picked from lists of known and predicted crystals by earlier calculations and learned potentials' estimates, so one may have been missed. Unmeasured cells that seem to be only the host with a little of the guest weren't counted."], "on HSE06": ["Our DFT code then relaxed the perfect cell and two of the defect's structures in HSE06, on the same lattice. The perfect cell's atoms moved by up to 0.02 Å, which gained 0.13 eV, and the defect's structures were given the same moves beforehand. The valence-band top and the gap of 3.31 eV are HSE06's by our DFT code for the crystal's own cell, whose atoms were relaxed likewise, but on a k-mesh and with its symmetry kept. That widened the gap by 0.04 eV.", "At each structure's end our DFT code searched for a lower electronic state, with the net spin free. The atoms were held in that search, so it can miss a state that is lower only once they have moved. For the states that count it found none more than 0.03 eV lower.", "With r²SCAN, VASP also relaxed the states that are stable or nearly so in a larger supercell, of 280 atoms whose images lie 16.2 Å apart, and corrected them likewise. That changed their energies by −0.10 eV at +1. HSE06 wasn't run in that cell, and its energies at those charges are given the same changes. Any other charge takes the change of the nearest one that was repeated.", "As the Fermi level rises through the gap, the defect's charge goes from +1 to 0. (+1/0) is shallow: no deeper state of its electron was found, and a hydrogen-like model with a calculated band mass of 0.25 free-electron masses binds it by roughly 0.028 eV. No negative state was found to be stable in the gap.", "Counting from the valence-band top, the study from r²SCAN's energies, in HSE06's gap of 3.27 eV on r²SCAN's structure, has (+1/0) shallow, about 0.028 eV from the conduction-band bottom by a hydrogen-like model.", "At a charge of +1, it has 4 O at 2.20 to 2.25 Å, where Zn had 4 O at 1.98 to 2.02 Å.", "In HSE06 some of the charge is in a band at a charge of 0, so that state is left out.", "The defect's own relaxation in HSE06 gained 0.04 eV at +1.", "Where La has a partly filled d or f shell, its levels are less sure, since its starting structures and spins come from semilocal functionals, and a hybrid too can misplace such a shell. At a charge of −1 the extra electrons spread widely from each of the search's usual starting structures that settled in PBEsol, whose conduction band lies too low. So three distorted starting structures were relaxed again at a k-point where that band lies 0.85 eV higher. None gave a settled structure with those electrons localised in the gap. A DX centre isn't ruled out.", "These further numbers aren't settled. A state at a charge of 0 isn't counted, since some of the charge is in a band. If it is counted, then by HSE06's own states, at +1 and 0, (+1/0) lies 0.52 eV inside the conduction band. The energy of so spread an electron depends on the cell. At its one k-point, the perfect crystal's lowest empty level lies 0.71 eV above the conduction-band bottom, and the electron gains up to 0.10 eV by exchange with itself.", "A shallow level's depth isn't the hybrid's own, since the model takes the mass and permittivity that the study in r²SCAN used. HSE06 often makes so wide a gap too narrow, by a few tenths of an eV or, in the widest, by over 2 eV, so levels may lie further from one edge or both than is given, and one just inside the true gap may be missed."], "on DD-RSH-CAM": ["Our DFT code then relaxed the perfect cell and two of the defect's structures in DD-RSH-CAM, on the same lattice. The perfect cell's atoms moved by up to 0.04 Å, which gained 0.55 eV, and the defect's structures were given the same moves beforehand. The valence-band top and the gap of 4.78 eV are DD-RSH-CAM's by our DFT code for the crystal's own cell, whose atoms were relaxed likewise, but on a k-mesh and with its symmetry kept. That widened the gap by 0.08 eV. DD-RSH-CAM's share of exact exchange falls from 100% at short range to 24% at long range, which is the inverse of the crystal's electronic permittivity, and is half way between at 0.3 Å.", "At each structure's end our DFT code searched for a lower electronic state, with the net spin free. The atoms were held in that search, so it can miss a state that is lower only once they have moved. For the states that count it found none more than 0.03 eV lower.", "With r²SCAN, VASP also relaxed the states that are stable or nearly so in a larger supercell, of 280 atoms whose images lie 16.2 Å apart, and corrected them likewise. That changed their energies by −0.10 eV at +1. DD-RSH-CAM wasn't run in that cell, and its energies at those charges are given the same changes. Any other charge takes the change of the nearest one that was repeated.", "As the Fermi level rises through the gap, the defect's charge goes from +1 to 0. (+1/0) is shallow: no deeper state of its electron was found, and a hydrogen-like model with a calculated band mass of 0.25 free-electron masses binds it by roughly 0.028 eV. No negative state was found to be stable in the gap.", "Counting from the valence-band top, the study from r²SCAN's energies, in HSE06's gap of 3.3 eV, has (+1/0) shallow, about 0.028 eV from the conduction-band bottom by a hydrogen-like model.", "At a charge of +1, it has 4 O at 2.20 to 2.25 Å, where Zn had 4 O at 1.99 to 2.04 Å.", "In DD-RSH-CAM some of the charge is in a band at a charge of 0, so that state is left out.", "The defect's own relaxation in DD-RSH-CAM gained 0.06 eV at +1.", "Where La has a partly filled d or f shell, its levels are less sure, since its starting structures and spins come from semilocal functionals, and a hybrid too can misplace such a shell. At a charge of −1 the extra electrons spread widely from each of the search's usual starting structures that settled in PBEsol, whose conduction band lies too low. So three distorted starting structures were relaxed again at a k-point where that band lies 0.85 eV higher. None gave a settled structure with those electrons localised in the gap. A DX centre isn't ruled out.", "These further numbers aren't settled. A state at a charge of 0 isn't counted, since some of the charge is in a band. If it is counted, then by DD-RSH-CAM's own states, at +1 and 0, (+1/0) lies 0.24 eV inside the conduction band. The energy of so spread an electron depends on the cell. At its one k-point, the perfect crystal's lowest empty level lies 0.74 eV above the conduction-band bottom, and the electron gains up to 0.40 eV by exchange with itself.", "A shallow level's depth isn't the hybrid's own, since the model takes the mass and permittivity that the study in r²SCAN used. In our tests on oxides of Zn, Cd or main-group metals, DD-RSH-CAM's gap was usually wider than the measured one, in nine of them by 0.7 eV on average. So this gap may be too wide, and levels may lie nearer one edge or both than is given."]}, "run_times": ["HSE06 single point, with a search for lower states, in our DFT code (112 atoms): 18 s on one H100.", "HSE06 relaxation, with a search for lower states, in our DFT code (112 atoms): 21 s on one H200.", "HSE06 band edges of the host in our DFT code (28 atoms): 30 s on 16 vCPUs (AMD EPYC).", "HSE06 relaxation of the host's own cell in our DFT code (28 atoms): 87 s on 8 vCPUs (AMD EPYC).", "HSE06 band edges of the host in our DFT code (28 atoms): 61 s on 8 vCPUs (AMD EPYC).", "HSE06 relaxation, with a search for lower states, in our DFT code, 2 runs (112 atoms): 1,130 to 1,203 s each on 16 vCPUs (AMD EPYC).", "DD-RSH-CAM single point, with a search for lower states, in our DFT code (112 atoms): 419 s on 16 vCPUs (AMD EPYC).", "DD-RSH-CAM relaxation, with a search for lower states, in our DFT code, 3 runs (112 atoms): 544 to 1,697 s each on 16 vCPUs (AMD EPYC).", "DD-RSH-CAM band edges of the host in our DFT code (28 atoms): 41 s on 16 vCPUs (AMD EPYC).", "DD-RSH-CAM relaxation of the host's own cell in our DFT code (28 atoms): 169 s on 8 vCPUs (Intel Xeon).", "DD-RSH-CAM band edges of the host in our DFT code (28 atoms): 123 s on 8 vCPUs (AMD EPYC).", "HSE06 single point of a reference in our DFT code, 2 runs (2 to 4 atoms): 28 to 67 s each on 8 vCPUs (AMD EPYC).", "r²SCAN single point, with a search for lower states, in our DFT code, 2 runs (112 atoms): 63 to 221 s each on 16 vCPUs (Intel Xeon).", "r²SCAN single point of a reference in our DFT code, 2 runs (2 to 4 atoms): 5 to 6 s each on 8 vCPUs (AMD EPYC)."]}